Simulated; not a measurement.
{"formula": "K2Mg3GeAs4", "space_group": "C222", "property": "relaxed structure and formation energy", "method": {"name": "r²SCAN+rVV10", "program": "dft"}, "notes": ["A learned potential took the relaxation's first steps, and DFT finished it. No distortion of lower symmetry was looked for, except any that an order of spins or orbitals brings, so the crystal may be unstable against one.", "The hull is built from a list of measured and predicted phases of these elements, in the same method. Most of those were relaxed by a learned potential and then loosely by DFT, which in a few left the potential's cell as it was.", "A label such as Mg1 counts that element's sites, in the structure's order."], "caution": "Some of these results are doubtful; see the notes after them.", "values": {"formation_energy_eV_per_atom": -0.642, "energy_above_hull_meV_per_atom": 37, "cohesive_energy_eV_per_atom": 3.0, "band_gap_eV": 0.76, "gap_is_direct": false, "least_direct_gap_eV": 1.14, "density_g_per_cm3": 3.36, "volume_Å3_per_atom": 25.84, "magnetic_order": "none", "dimensions_of_bonding": 3, "is_polar": false, "nearest_neighbours_Å": {"Ge–As": 2.51, "Mg–As": 2.63, "K–As": 3.5}, "neighbours": {"K": "8 As at 3.50 to 3.77 Å [KAs₈ cube]", "Mg1": "4 As at 2.63 Å, 2 Mg at 3.03 Å and 2 Ge at 3.03 Å [MgAs₄ tetrahedron, angles 104 to 115°]", "Mg2": "4 As at 2.74 Å [MgAs₄ tetrahedron]", "Mg3": "4 As at 2.63 Å, 2 Ge at 3.03 Å and 2 Mg at 3.03 Å [MgAs₄ tetrahedron, angles 104 to 115°]", "Ge": "4 As at 2.51 Å and 4 Mg at 3.03 Å [GeAs₄ tetrahedron]", "As": "1 Ge at 2.51 Å, 3 Mg (2 at 2.63 and 1 at 2.74 Å) and 4 K at 3.50 to 3.77 Å"}, "lowest_mixture_of_other_formulas": [{"formula": "K2Mg5As4", "space_group": "Cmcm", "share_of_atoms": 0.581, "formation_energy_eV_per_atom": -0.823, "structure_is_by_analogy": true}, {"formula": "K2Ge3As3", "space_group": "Pnnm", "share_of_atoms": 0.267, "formation_energy_eV_per_atom": -0.388}, {"formula": "K3As7", "space_group": "Pbca", "share_of_atoms": 0.093, "formation_energy_eV_per_atom": -0.446, "structure_is_from": "the Materials Project"}, {"formula": "Mg3As2", "space_group": "Ia-3", "share_of_atoms": 0.06, "formation_energy_eV_per_atom": -0.78, "structure_is_from": "the Materials Project"}], "energy_above_that_mixture_meV_per_atom": 27}, "structure": {"cell": {"a": 6.053, "b": 14.093, "c": 6.058}, "sites": [["K", "4k", 0.25, 0.25, 0.2609], ["Mg", "2a", 0, 0, 0], ["Mg", "2b", 0, 0.5, 0], ["Mg", "2c", 0.5, 0, 0.5], ["Ge", "2d", 0, 0, 0.5], ["As", "8l", 0.2332, 0.1077, 0.7337]], "relaxed_in": "r²SCAN+rVV10", "before_relaxation": {"source": "a calculated one, made by putting other elements into a structure from the Materials Project or the Crystallography Open Database and relaxing it with the learned potential PET-OMat", "space_group": "C222", "cell": {"a": 6.154, "b": 14.418, "c": 6.177}, "sites": [["K", "4k", 0.25, 0.25, 0.2692], ["Mg", "2a", 0, 0, 0], ["Mg", "2b", 0, 0.5, 0], ["Mg", "2c", 0.5, 0, 0.5], ["Ge", "2d", 0, 0, 0.5], ["As", "8l", 0.2335, 0.1063, 0.7339]]}}, "notes_on_the_results": {"notes": ["Through their 4 As, Mg1 and Mg3 each share edges with 2 Mg and 2 Ge, and corners with 4 Mg (Mg–As–Mg 109°). Through its 4 As, Mg2 shares edges with 4 Mg, and corners with 4 Ge. Through its 4 As, Ge shares edges with 4 Mg, and corners with 4 Mg. That count leaves out K.", "The formation energy is relative to bcc K, hcp Mg, diamond Ge and grey As.", "The crystal lies 37 meV per atom above another structure of this formula, one from our own calculations in space group P-1. That structure has a formation energy of −0.679 eV per atom and 25.7 Å³ per atom, and is listed with 20 atoms in its primitive cell. On its own mesh of k-points, that structure's gap is 1.1 eV in r²SCAN+rVV10.", "No moments survive from a start with parallel spins.", "The band gap is indirect, from a point near k = (0, 0, 0.37) to a point near k = (0.52, 0.01, 0.5). The least direct gap lies at Γ. Here k is in the reciprocal axes of the conventional cell.", "At its size, the gap in r²SCAN+rVV10 is typically 20 to 40% too narrow, by our tests, and can be under half the real one."], "on_the_method": {"known_error": "On compounds with a large volume per atom in our tests, it missed measured formation enthalpies by 0.06 eV per atom and volumes by 1.7% on average. Its competing phases and elements may have used any of our builds. Put on one zero, their energies agreed within 0.13 meV per atom in nine of ten, but about one magnetic run in fifty ended in another state."}}, "run_times": {"relaxation_and_ground_state": ["The learned potential PET-MAD, first guess at the structure, which DFT may not use (10 atoms): 13 s on 4 vCPUs (AMD EPYC).", "r²SCAN+rVV10 single point, 2 runs (10 atoms): 20 s (144 k-points) and 36 s (36 k-points, spin-polarised) on 4 vCPUs (Intel Xeon).", "r²SCAN+rVV10 relaxation (10 atoms, 72 k-points, 5 steps): 18 s on 16 vCPUs (Intel Xeon).", "r²SCAN+rVV10 single point with band energies (10 atoms, 96 k-points, bands at 117 k-points): 29 s on 16 vCPUs (Intel Xeon).", "r²SCAN+rVV10 single point with band energies, 2 runs (10 atoms, 96 k-points): 21 s (bands at 11 k-points) and 26 s (bands at 35 k-points) on 4 vCPUs (Intel Xeon).", "Together these used 20 vCPU-minutes."]}}